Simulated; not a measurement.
{"formula": "MoP2O7", "space_group": "C2", "property": "refractive index and optical absorption", "method": {"name": "r²SCAN+U by independent particles, moved to HSE06's gap, without excitons, local fields, phonons or spin–orbit coupling", "program": "dft", "known_error": "We have no test on magnets, and in our tests on 54 other crystals with direct gaps over 1.2 eV, it missed the refractive index measured below the gap by 3% on average."}, "notes": ["Those differ slightly, which adds to the error of any difference between the runs, and can by itself fail a check.", "In a magnet one shift for all transitions is crude, and those within an ion's own shell, which colour many such crystals, are missing.", "The onsets share the error of HSE06's gap. In our one test on a magnet of a 4d or 5d metal HSE06's gap was about 2 eV wider than the measured one, and in 44 magnetic insulators of 3d metals it missed by 0.7 eV on average.", "The remaining notes are on the crystal's structure and ground state.", "The gap in r²SCAN+U may be too narrow, but a U on Mo or W can also open a gap in a crystal that is really a metal.", "r²SCAN+U can choose the wrong magnetic order, or give one to a crystal that really has none."], "caution": "Some of these results are doubtful; see the notes after them.", "structure": {"cell": {"a": 6.612, "b": 8.116, "c": 4.6, "beta": 101.83}, "sites": [["Mo", "2a", 0, 0, 0], ["P", "4c", 0.1996, 0.3441, 0.416], ["O", "2b", 0, 0.4267, 0.5], ["O", "4c", 0.1398, 0.1775, 0.2783], ["O", "4c", 0.1414, 0.8256, 0.2976], ["O", "4c", 0.2407, 0.9642, 0.8078]], "relaxed_in": "r²SCAN+U (U = 2.7 eV on Mo)", "starting_structure": "a calculated one from the Materials Project"}, "values": {"refractive_index_at_long_wavelengths": 1.86, "electronic_permittivity": 3.47, "refractive_index_at_589_nm": 2.04, "refractive_index_at_589_nm_by_polarisation": {"at 39° from c": 1.94, "along b": 2.07, "at 27° from a": 2.11}, "birefringence_at_long_wavelengths": 0.056, "birefringence_at_589_nm": 0.169, "abbe_number": null, "onset_of_direct_absorption_at_1_per_μm_eV": 2.07, "onset_above_band_gap_eV": 0.19, "onset_of_direct_absorption_at_10_per_μm_eV": 3.88, "direct_absorption_at_589_nm_per_μm": 2.0, "efficiency_of_an_ideal_solar_cell_0.5_μm_thick_by_direct_absorption_percent": 9.7}, "ground_state": {"method": "r²SCAN+U", "program": "dft", "energy_above_hull_meV_per_atom": 20, "magnetic_order": "antiferromagnetic"}, "notes_on_the_results": {"notes": ["Every transition is moved up by 0.32 eV, which makes the least direct gap 1.99 eV, as in HSE06. The band gap in HSE06 is 1.88 eV, and without phonons nothing is absorbed between the two.", "The transition across r²SCAN+U's least direct gap is forbidden or nearly so: its Kane energy 2|p|²/m is under 0.01 eV. No transition at that point up to 3.0 eV higher has a mean Kane energy of 1 eV.", "Some polarisation reaches 1 per μm at 2.05 eV, and at 2.15 eV all of them do, a spread of 0.10 eV. The first polarisation lies at 4° from a and the last at 23° from c, 75° apart.", "Up to 9 eV, the mean ε₂, smoothed by 0.1 eV, has 5 peaks, of which the lowest in energy and the most prominent are 0.43 at 2.2 eV, 2.4 at 5.8 eV, 1.8 at 6.8 eV and 1.6 at 8.4 eV.", "Light of 589 nm lies above the direct gap, so the index there is the real part of a complex one, which we haven't tested and which can change fast with the wavelength. The mean index doesn't rise from 656 nm to 486, where it is 1.94 and 1.89, so it has no Abbe number.", "Sunlight (AM1.5G) offers 17.5 mA/cm² above the band gap of 1.88 eV, of which a film 500 nm thick on a mirror, with no reflection at its front, absorbs 6.8 by direct transitions. With only the radiative loss of a perfect absorber with that gap, a film's efficiency would be 9.7%.", "HSE06 can hold up moments and open a false gap in a compound of a 4d or 5d metal that is really a metal, as many ruthenates and molybdates are.", "The remaining notes are on the crystal's structure and ground state.", "The crystal lies 20 meV per atom above another structure of this formula, one from the Materials Project in space group P2_1."]}, "run_times": {"this_property": ["HSE06 single point with band energies (20 atoms, 30 k-points, bands at 4 k-points, spin-polarised): 40 s on 16 vCPUs (AMD EPYC).", "PBEsol+U single point, 2 runs (20 atoms, 12 k-points, spin-polarised): 12 to 16 s each on 4 vCPUs.", "PBEsol+U search for the lowest filling of the orbitals (20 atoms, 12 k-points, spin-polarised, light settings): 38 s on 4 vCPUs (Intel Xeon 6975P-C).", "HSE06 single point with band energies (20 atoms, 30 k-points, bands at 4 k-points, spin-polarised): 3.5 min on 16 vCPUs (AMD EPYC).", "r²SCAN+U single point with independent-particle optics (20 atoms, 180 k-points, 131 bands, k·p interpolation between the k-points, spin-polarised): 70 s on 16 vCPUs (AMD EPYC).", "r²SCAN+U single point with independent-particle optics (20 atoms, 180 k-points, 1 k-point for the optics, 38 empty bands, spin-polarised): 35 s on 16 vCPUs (AMD EPYC).", "Together these used 99 vCPU-minutes."]}}